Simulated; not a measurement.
{"formula": "CuAlSe2", "space_group": "I-42d", "property": "relaxed structure and ground state", "method": {"name": "rev-vdW-DF2", "program": "VASP 6.6.1", "in_general": "The crystal is relaxed with density functional theory in VASP, a plane-wave PAW code, using rev-vdW-DF2, a nonlocal van der Waals functional, with spin. DFT starts from a learned potential's guess (PET-MAD or PET-OMat) where that lies near the starting structure, and from the starting structure too where the guess goes far. A few collinear magnetic orders are tried wherever a moment survives, and the relaxation keeps the starting symmetry unless such an order lowers it. All this is at 0 K, for perfectly ordered crystals, without zero-point energy, spin–orbit coupling or a Hubbard U. VASP gives the energies, forces and stresses, and our own optimiser moves the atoms and the cell, with the stress corrected for the finite cutoff."}, "values": {"volume_Å3_per_atom": 21.92, "density_g_per_cm3": 4.71, "formation_energy_eV_per_atom": -0.635, "band_gap_eV": 0.88, "least_direct_gap_eV": 0.88, "magnetic_order": "none"}, "structure": {"cell": {"a": 5.621, "c": 11.099}, "sites": [["Cu", "4a", 0, 0, 0], ["Al", "4b", 0, 0, 0.5], ["Se", "8d", 0.2511, 0.25, 0.125]], "relaxed_in": "rev-vdW-DF2", "starting_structure": "a measured one from the Crystallography Open Database", "before_relaxation": {"space_group": "I-42d", "cell": {"a": 5.617, "c": 10.922}, "sites": [["Cu", "4a", 0, 0, 0], ["Al", "4b", 0, 0, 0.5], ["Se", "8d", 0.26, 0.25, 0.125]]}}, "measured": ["Measured at an unlisted temperature: a = 5.617 Å and c = 10.922 Å (Hahn et al., Zeitschrift für anorganische und allgemeine Chemie 271, 153, 1953; COD 1542202). The relaxed volume is 1.8% larger. In the measured cell, the relaxed fractional coordinates put every atom within 0.05 Å of its measured place."], "notes_on_the_results": {"notes": ["Relaxed CuAlSe₂: space group I-42d, 8 atoms in the primitive cell, 21.92 Å³ per atom, 4.71 g/cm³", "Neighbours: Cu has 4 Se at 2.43 Å [CuSe₄ tetrahedron]. Al has 4 Se at 2.42 Å [AlSe₄ tetrahedron]. Se has 2 Al at 2.42 Å and 2 Cu at 2.43 Å. The shortest Cu–Cu distance is 3.95 Å, Cu–Al 3.95 Å and Al–Al 3.95 Å.", "Formation energy: −0.635 eV per atom, from fcc Cu (space group Fm-3m), fcc Al (space group Fm-3m) and trigonal Se (space group P3_121).", "Magnetism: no moments survive from a start with parallel spins.", "Band gap (rev-vdW-DF2): 0.88 eV, direct, at Γ."]}, "run_times": {"this_calculation": ["VASP, rev-vdW-DF2 single point, 3 runs (8 atoms): from 27 s (32 k-points, spin-polarised, light settings) to 36 s (128 k-points) on 16 vCPUs, summing to 91 s.", "The learned potential PET-OMat, finite-difference Hessian to precondition DFT's relaxation (8 atoms): 10 s on 4 vCPUs (AMD EPYC).", "VASP, rev-vdW-DF2 relaxation (8 atoms, 75 k-points, 3 steps): 68 s on 16 vCPUs (AMD EPYC).", "VASP, rev-vdW-DF2 single point with band energies (8 atoms, 147 k-points, bands at 93 k-points): 67 s on 16 vCPUs (AMD EPYC).", "Together these used 61 vCPU-minutes."]}}